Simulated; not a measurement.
{"formula": "Sc3PtGa2AlGe2", "space_group": "Amm2", "property": "plasma frequency and Fermi velocity", "method": {"name": "r²SCAN", "program": "The DFT code and BoltzTraP2 26.3.1", "known_error": "In our tests on 28 metals, its plasma frequencies missed the measured ones by 13% in the median and were mostly too high, most of all in the magnets Fe and FeSn, at 1.7 and 2.6 times the measured."}, "notes": ["BoltzTraP2 interpolated the bands from 225 irreducible k-points. The sums over the Fermi surface are at 300 K, without spin–orbit coupling. The plasma frequency is Drude's, unscreened. All electrons are taken to have one mean free path λ, which isn't calculated. Correlations that make electrons heavier are left out."], "structure": {"cell": {"a": 4.053, "b": 11.71, "c": 6.615}, "sites": [["Sc", "2a", 0, 0, 0], ["Sc", "4d", 0, 0.2091, 0.3799], ["Pt", "2a", 0, 0, 0.5795], ["Ga", "4e", 0.5, 0.1233, 0.7025], ["Al", "2b", 0.5, 0, 0.3482], ["Ge", "4e", 0.5, 0.1636, 0.0873]], "relaxed_in": "r²SCAN", "starting_structure": "a calculated one from the Open Quantum Materials Database"}, "values": {"plasma_frequency_eV": 3.13, "rms_fermi_velocity_1e5_m_per_s": 3.8, "resistivity_times_mean_free_path_1e-16_ohm_m2": 20.8, "lowest_plasma_frequency_eV": 2.81, "highest_plasma_frequency_eV": 3.36, "resistivity_times_mean_free_path_along_best_axis_1e-16_ohm_m2": 18.2, "resistivity_times_mean_free_path_along_worst_axis_1e-16_ohm_m2": 23.9}, "ground_state": {"method": "r²SCAN", "program": "dft", "energy_above_hull_meV_per_atom": 10, "magnetic_order": "none"}, "notes_on_the_results": {"notes": ["The plasma frequency is 3.36 eV along b, 3.19 along c and 2.81 along a, with a root mean square of 3.13. On their own k-mesh, these sums have 0.45 states per eV and atom at the Fermi level.", "The resistivity times λ is 18.2 × 10⁻¹⁶ Ω m² along b, 20.9 along c and 23.9 along a, with a harmonic mean of 20.8."]}, "run_times": {"this_property": ["r²SCAN single point with band energies (9 atoms, 288 k-points, bands at 92 k-points): 24 s on 4 vCPUs (AMD EPYC).", "r²SCAN single point with band energies, 2 runs (9 atoms, 288 k-points): 16 s (bands at 225 k-points) and 22 s (bands at 320 k-points) on 16 vCPUs (AMD EPYC).", "BoltzTraP2, band interpolation and Boltzmann transport, 2 runs (9 atoms, 4 bands): 4 s (92 irreducible k-points) and 4 s (225 irreducible k-points) on 4 vCPUs (AMD EPYC).", "Together these used 12 vCPU-minutes."]}}